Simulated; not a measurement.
{"formula": "Sr2RhGa6", "space_group": "P-3m1", "property": "plasma frequency and Fermi velocity", "method": {"name": "r²SCAN", "program": "The DFT code and BoltzTraP2 26.3.1", "known_error": "In our tests on 28 metals, its plasma frequencies missed the measured ones by 13% in the median and were mostly too high, most of all in the magnets Fe and FeSn, at 1.7 and 2.6 times the measured."}, "notes": ["BoltzTraP2 interpolated the bands from 1024 irreducible k-points. The sums over the Fermi surface are at 300 K, without spin–orbit coupling. The plasma frequency is Drude's, unscreened. All electrons are taken to have one mean free path λ, which isn't calculated. Correlations that make electrons heavier are left out."], "structure": {"cell": {"a": 5.993, "c": 5.879}, "sites": [["Sr", "2d", "1/3", "2/3", 0.1549], ["Rh", "1a", 0, 0, 0], ["Ga", "6i", 0.1668, 0.8332, 0.6719]], "relaxed_in": "r²SCAN", "starting_structure": "a calculated one from the Alexandria database"}, "values": {"plasma_frequency_eV": 4.02, "rms_fermi_velocity_1e5_m_per_s": 5.5, "resistivity_times_mean_free_path_1e-16_ohm_m2": 18.3, "lowest_plasma_frequency_eV": 3.96, "highest_plasma_frequency_eV": 4.14, "resistivity_times_mean_free_path_along_best_axis_1e-16_ohm_m2": 16.5, "resistivity_times_mean_free_path_along_worst_axis_1e-16_ohm_m2": 19.4}, "ground_state": {"method": "r²SCAN", "program": "dft", "energy_above_hull_meV_per_atom": 111, "magnetic_order": "none"}, "notes_on_the_results": {"notes": ["The plasma frequency is 3.96 eV in the ab plane and 4.14 along c, with a root mean square of 4.02. On their own k-mesh, these sums have 0.42 states per eV and atom at the Fermi level.", "The resistivity times λ is 19.4 × 10⁻¹⁶ Ω m² in the ab plane and 16.5 along c, with a harmonic mean of 18.3."]}, "run_times": {"this_property": ["r²SCAN single point with band energies (9 atoms, 336 k-points, bands at 62 k-points): 15 s on 4 vCPUs (AMD EPYC).", "r²SCAN single point with band energies, 6 runs (9 atoms, 336 k-points): from 9 s (bands at 146 k-points) to 27 s (bands at 1,024 k-points) on 16 vCPUs (AMD EPYC), summing to 95 s.", "BoltzTraP2, band interpolation and Boltzmann transport, 4 runs (9 atoms, 5 bands): from 5 s (62 irreducible k-points) to 14 s (1,024 irreducible k-points) on 4 vCPUs (Intel Xeon), summing to 33 s.", "Together these used 29 vCPU-minutes."]}}